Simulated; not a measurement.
{"formula": "La5Sc", "space_group": "R32", "property": "orbital make-up of the electronic states", "method": {"name": "r²SCAN, with Löwdin's projections of the states", "program": "our DFT code", "known_error": "In our tests on 61 crystals, our DFT code and VASP agreed within 0.05 eV on a centre and 1 point on a share nine times in ten, but another choice of orbitals often changes a share by 10 to 60% of itself, and typically moves a centre by 0.1 eV, or by 0.3 for an early metal's d and 0.7 for a metal's p."}, "notes": ["Our DFT code projects the states on free atoms' orbitals, made orthogonal by Löwdin's method, and our own script averages over energy, so counts and shares are approximate.", "The remaining notes are on the crystal's structure and ground state.", "r²SCAN can give a metal moments that are too large, or that the real one lacks, and can choose the wrong order."], "caution": "Some of these results are doubtful; see the notes after them.", "structure": {"cell": {"a": 6.456, "c": 17.676}, "sites": [["La", "6c", 0, 0, 0.1495], ["La", "9d", 0.3832, 0, 0], ["Sc", "3b", 0, 0, 0.5]], "relaxed_in": "r²SCAN", "starting_structure": "a calculated one from the Alexandria database"}, "values": {"filled_shells": null, "shares_at_the_fermi_level_percent": null}, "ground_state": {"method": "r²SCAN", "program": "our DFT code", "energy_above_hull_meV_per_atom": 28, "magnetic_order": "antiferromagnetic"}, "notes_on_the_results": {"notes": ["A run for this analysis departs from the ground state's: a moment differs by 0.59 μB. So one of the two isn't converged, or they are in different states. For that reason its figures, which follow, don't count as the crystal's values. Filled states per atom, of the shells that this analysis covers, with their centre, and in brackets their mean energies around the 10% and the 90% mark: La 5d, 2.4 electrons at −0.93 eV (−1.81 to −0.22); La 4f, 0.1 electrons at −0.58 eV (−1.33 to −0.10); Sc 3d, 1.5 electrons at −0.68 eV (−1.40 to −0.12). Energies are from the Fermi level, and states are counted down to −12 eV, or −17 for La 5d and Sc 3d. A shell may have gaps between its marks, and a little weight in a distant band can pull either one far out. The d shells of La and Sc are wide enough to take in part of their neighbours' states, so their counts can be too high. The f shell of La is empty in the free atom, so what is counted in it is mixed in from other states, and depends much on the projection.", "A run for this analysis departs from the ground state's: a moment differs by 0.59 μB. So one of the two isn't converged, or they are in different states. For that reason its figures, which follow, don't count as the crystal's values. States at the Fermi level, per eV and per atom of each element: La 5d 0.852, La 4f 0.105 and Sc 3d 1.140. So the states there are 64% La 5d, 8% La 4f, 17% Sc 3d and 10% in other orbitals. The d shells of La and Sc are wide enough to take in part of their neighbours' states, so their shares can be too high. The f shell of La is empty in the free atom, so its share depends much on the projection. All the states, of both spins, per eV and atom: 1.101 at the Fermi level. Below it they average 1.447 over 0.3 eV and 1.547 over 1.5 eV, and above it 1.692 and 1.843. Within 1.5 eV of the Fermi level, and averaged over about 0.1 eV, that density is highest (2.88) at the upper end of that range. It is lowest (1.05) at the lower end of that range."]}, "run_times": {"this_property": ["Our DFT code, r²SCAN single point with density of states, 4 runs (12 atoms, 12×12×12 k-mesh for the density of states, spin-polarised): from 5.2 min (7×7×7 k-mesh) to 15 min (10×10×10 k-mesh) on 16 vCPUs, summing to 36 min."]}}